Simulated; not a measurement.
{"formula": "AgPdF6", "space_group": "P-1", "property": "phonon spectrum", "method": {"name": "harmonic phonons by finite displacements in r²SCAN", "program": "The DFT code for the forces and phonopy 4.13 for the interpolation, with our own scripts for the force constants and sums", "known_error": "In our tests of r²SCAN on magnetic insulators, mostly with a U, the highest optical frequency at Γ, without any longitudinal shift, was typically 1% from the measured one and at worst 35% (17 crystals), and the entropy, which lacks the spins' part, up to 22% too low (4)."}, "notes": ["The force constants are from frozen waves at 8 distinct wavevectors, on a superlattice that is at least 9 Å across.", "The LO–TO splitting is from Born charges and ε∞ found by perturbation theory with PBEsol+U, on the crystal as relaxed in PBEsol+U, with a U of 5 eV on Ag, so the longitudinal modes and the highest frequency are less sure than the rest.", "The optical frequencies at Γ are without the shift of the longitudinal modes.", "The sums over the modes are given whether or not the crystal survives to each temperature, and leave out anharmonicity, thermal expansion and the spins' part.", "An instability between the calculated wavevectors could be missed, as could a weak one to a uniform strain.", "The Debye temperature is that of a Debye spectrum with the same mean frequency, and can lie far from the usual one, which rests on the sound waves.", "The dispersion's lines are in the reciprocal axes of the conventional cell, and run from Γ up to the wave that doubles the primitive cell. A point with * is interpolated, which is least sure for the lowest branches, and can make a real mode imaginary. At ζ = 0 the longitudinal modes have their shift for that direction. On a superlattice under 10 Å across, a low mode with * can be off by half or more, as one was in our test of HfVGe. Here the interpolation may well make the lowest modes too soft.", "A negative frequency is an imaginary one.", "Wavevectors q are in the reciprocal axes of the conventional cell.", "The remaining notes are on the crystal's structure and ground state.", "A measured crystal that otherwise matches it is reported with a distortion to a lower symmetry, which the calculated one lacks.", "r²SCAN can choose the wrong magnetic order, or give one to a crystal that really has none."], "caution": "Some of these results are doubtful; see the notes after them.", "values": {"has_imaginary_modes": false, "highest_frequency_cm-1": 628, "optical_frequencies_at_gamma_cm-1": [102, 122, 127, 158, 168, 187, 214, 218, 225, 255, 268, 274, 284, 359, 376, 503, 527, 542, 556, 556, 590], "highest_longitudinal_frequency_at_gamma_cm-1": 628, "frequencies_at_zone_boundary_cm-1": {"q = (1/2, 0, 0)": [36, 47, 77, 82, 104, 125, 159, 163, 174, 209, 221, 232, 264, 270, 272, 281, 358, 377, 502, 528, 543, 557, 561, 611], "q = (0, 0, 1/2)": [37, 72, 72, 82, 111, 126, 128, 150, 191, 209, 223, 230, 265, 272, 303, 316, 324, 332, 508, 538, 544, 546, 561, 619], "q = (0, 1/2, 0)": [56, 63, 67, 83, 92, 116, 122, 156, 209, 213, 214, 232, 254, 268, 296, 317, 325, 342, 511, 538, 544, 548, 564, 615], "q = (1/2, 1/2, 0)": [57, 76, 88, 91, 97, 120, 121, 169, 199, 214, 215, 226, 239, 264, 307, 310, 325, 346, 511, 538, 546, 548, 568, 602], "q = (1/2, 1/2, 1/2)": [58, 71, 85, 98, 105, 127, 133, 151, 165, 205, 233, 234, 246, 270, 274, 289, 367, 379, 514, 527, 542, 559, 567, 601], "q = (1/2, 0, 1/2)": [60, 66, 74, 89, 110, 117, 133, 145, 182, 205, 229, 233, 253, 276, 303, 309, 331, 334, 510, 539, 544, 549, 562, 606], "q = (0, 1/2, 1/2)": [61, 74, 79, 81, 109, 122, 152, 153, 164, 194, 232, 236, 254, 271, 278, 281, 362, 381, 510, 530, 544, 558, 566, 597]}, "dispersion_cm-1": {"(ζ, 0, 0)": {"ζ = 0": [0, 0, 0, 102, 122, 138, 162, 168, 187, 214, 218, 225, 255, 268, 274, 286, 359, 376, 503, 527, 542, 556, 559, 628], "ζ = 1/8*": [-13, 12, 36, 99, 118, 137, 159, 169, 186, 215, 219, 225, 256, 269, 274, 283, 359, 376, 503, 527, 545, 556, 560, 624], "ζ = 1/4*": [-7, 25, 70, 92, 106, 128, 158, 171, 181, 215, 219, 225, 259, 268, 274, 279, 358, 377, 502, 527, 548, 557, 561, 617], "ζ = 3/8*": [28, 39, 81, 90, 100, 120, 159, 170, 174, 211, 220, 230, 263, 270, 272, 281, 358, 377, 502, 528, 546, 557, 561, 612], "ζ = 1/2": [36, 47, 77, 82, 104, 125, 159, 163, 174, 209, 221, 232, 264, 270, 272, 281, 358, 377, 502, 528, 543, 557, 561, 611]}, "(0, ζ, 0)": {"ζ = 0": [0, 0, 0, 102, 122, 127, 161, 175, 187, 214, 219, 225, 255, 269, 274, 284, 360, 377, 503, 527, 542, 556, 566, 606], "ζ = 1/8*": [18, 21, 32, 99, 112, 128, 162, 167, 192, 213, 215, 229, 255, 271, 274, 288, 354, 373, 503, 528, 544, 556, 566, 606], "ζ = 1/4*": [36, 42, 60, 83, 103, 124, 145, 167, 198, 212, 214, 231, 254, 270, 280, 300, 341, 364, 505, 533, 547, 553, 565, 609], "ζ = 3/8*": [51, 62, 66, 77, 97, 118, 130, 160, 205, 213, 214, 232, 254, 268, 290, 314, 326, 352, 509, 537, 545, 549, 565, 613], "ζ = 1/2": [56, 63, 67, 83, 92, 116, 122, 156, 209, 213, 214, 232, 254, 268, 296, 317, 325, 342, 511, 538, 544, 548, 564, 615]}, "(0, 0, ζ)": {"ζ = 0": [0, 0, 0, 102, 122, 127, 163, 175, 187, 214, 219, 225, 255, 269, 274, 285, 361, 376, 503, 527, 542, 556, 568, 608], "ζ = 1/8*": [13, 20, 34, 102, 116, 126, 160, 168, 192, 214, 218, 226, 260, 269, 277, 285, 358, 371, 503, 529, 542, 554, 567, 609], "ζ = 1/4*": [24, 40, 65, 96, 104, 125, 151, 159, 194, 212, 219, 227, 265, 272, 281, 292, 349, 358, 503, 534, 543, 550, 566, 613], "ζ = 3/8*": [33, 58, 79, 92, 96, 126, 138, 152, 192, 210, 222, 229, 266, 272, 292, 306, 334, 343, 506, 540, 543, 545, 563, 617], "ζ = 1/2": [37, 72, 72, 82, 111, 126, 128, 150, 191, 209, 223, 230, 265, 272, 303, 316, 324, 332, 508, 538, 544, 546, 561, 619]}}, "density_of_states": {"bin_width_cm-1": 40, "percent_of_modes": [2, 9, 11, 10, 6, 12, 11, 6, 5, 3, 0, 0, 4, 12, 5, 3]}, "mean_frequency_cm-1": 282, "mean_frequency_by_element_cm-1": {"Ag": 143, "Pd": 270, "F": 307}, "debye_temperature_of_the_mean_frequency_K": 541, "widest_gap_cm-1": 121, "branch_groups": [{"branches": 18, "range_cm-1": [0, 381], "kinetic_energy_percent": {"F": 72, "Ag": 17, "Pd": 12}}, {"branches": 1, "range_cm-1": [502, 514], "kinetic_energy_percent": {"F": 86, "Pd": 14}}, {"branches": 5, "range_cm-1": [527, 628], "kinetic_energy_percent": {"F": 85, "Pd": 15}}], "zero_point_energy_meV_per_atom": 52.4, "vibrational_free_energy_meV_per_atom": {"50 K": 52, "100 K": 49, "200 K": 35, "298 K": 13, "600 K": -95, "1000 K": -294}, "vibrational_entropy_J_per_K_mol_atoms": {"50 K": 2.9, "100 K": 8.2, "200 K": 18.1, "298 K": 25.7, "600 K": 41.5, "1000 K": 53.8}, "isochoric_heat_capacity_J_per_K_mol_atoms": {"50 K": 5.0, "100 K": 10.7, "200 K": 17.6, "298 K": 20.7, "600 K": 23.7, "1000 K": 24.5}, "isochoric_specific_heat_at_298_K_J_per_g_K": 0.506, "mean_on_site_force_constant_N_per_m": {"Ag": 184, "Pd": 731, "F": 138}, "rms_displacement_along_one_axis_at_298_K_Å": null, "rms_displacement_along_one_axis_at_0_K_Å": null, "rms_displacement_by_axis_at_298_K_Å": null}, "structure": {"cell": {"a": 4.959, "b": 4.984, "c": 5.42, "alpha": 90.7, "beta": 113, "gamma": 117.7}, "sites": [["Ag", "1a", 0, 0, 0], ["Pd", "1g", 0, 0.5, 0.5], ["F", "2i", 0.157, 0.2617, 0.7302], ["F", "2i", 0.1753, 0.4327, 0.2604], ["F", "2i", 0.4261, 0.8679, 0.7263]], "relaxed_in": "r²SCAN", "starting_structure": "a calculated one from the Alexandria database"}, "ground_state": {"method": "r²SCAN", "program": "dft", "energy_above_hull_meV_per_atom": 5, "magnetic_order": "antiferromagnetic", "kind_of_order_is_decided_in_this_method": false}, "notes_on_the_results": {"notes": ["No mode is imaginary at the wavevectors that were calculated. Between them the interpolation dips to 15i cm⁻¹ in a few modes, which is probably its own error. Calculated directly at q = (1/5, 0, 0), where it gave 14i, the lowest mode is 20 cm⁻¹.", "The zone's boundary is listed only where a wave doubles the cell. The softest mode there has 37% of its kinetic energy on Ag, 32% on Pd and 31% on F, and moves the atoms mostly along b.", "The displacements are unsettled and may be far off, and the sums at 50 to 200 K are less sure than the rest, since they rest on the longest waves, which the interpolation makes too soft.", "The forces are those of its calculated antiferromagnetic order at 0 K.", "The remaining notes are on the crystal's structure and ground state.", "The crystal's relaxation began in space group R-3 with 8 atoms in the primitive cell, and didn't keep that symmetry.", "The crystal lies 5 meV per atom above another structure of this formula, one from the Materials Project in space group P-1 too but with its atoms arranged differently.", "The magnetic order is undecided, since the lowest states are too close to rank with confidence.", "Without a U, the gap in r²SCAN of a compound with moments on an open d shell can be several times too narrow."]}, "run_times": {"this_property": ["r²SCAN single point, 137 runs (spin-polarised): from 20 s (16 atoms, 320 k-points) to 2.6 min (80 atoms, 56 k-points) on 16 vCPUs, summing to 2.3 h.", "PBEsol+U single point, 4 runs (16 atoms, spin-polarised): from 5 s to 19 s (both of those: 24 k-points, light settings) on 4 vCPUs, summing to 50 s.", "PBEsol+U single point, 2 runs (16 atoms, 192 k-points, spin-polarised): 12 to 18 s each on 16 vCPUs (AMD EPYC).", "PBEsol+U search for the lowest filling of the orbitals, 2 runs (16 atoms, 12 k-points, spin-polarised, light settings): 6 to 7 s each on 4 vCPUs (Intel Xeon).", "PBEsol+U relaxation (16 atoms, 90 k-points, spin-polarised, 7 steps): 17 s on 16 vCPUs (AMD EPYC).", "PBEsol+U single point with band energies, 2 runs (16 atoms, 192 k-points, spin-polarised): 16 s (bands at 22 k-points) and 40 s (bands at 305 k-points) on 16 vCPUs (AMD EPYC).", "PBEsol+U DFPT permittivity and Born charges with their ground state (16 atoms, 192 k-points, further k-points of its own for the field's response, spin-polarised): 65 s on 16 vCPUs (AMD EPYC).", "phonopy, phonon spectrum and thermal properties from given force constants (8 atoms): 4 s on 4 vCPUs (Intel Xeon).", "phonopy, phonon density of states from given force constants (8 atoms): 3 s on 4 vCPUs (Intel Xeon).", "phonopy, phonon dispersion from given force constants (8 atoms): 2 s on 4 vCPUs (Intel Xeon).", "Together these used 38 vCPU-hours."]}}